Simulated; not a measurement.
{"formula": "Hf4PdZn3", "space_group": "P4/mmm", "property": "electric field gradients and quadrupole couplings", "method": {"name": "r²SCAN", "program": "our DFT code", "known_error": "In our tests on 74 crystals, none a known magnet or with a U, 83 quadrupole couplings lay typically 10% from the measured ones, but small ones can be far off, and in four salts with nearly degenerate d orbitals Fe's Mössbauer splittings were mostly 1.6 to 3 times too large."}, "notes": ["The gradients are for atoms at rest. Vzz is the tensor's principal value of largest size. A coupling is the size of eQVzz/h, for the isotope's tabulated quadrupole moment Q (Stone, IAEA, INDC(NDS)-0833, 2021). A site's number counts its element's sites in the structure's order.", "Spin–orbit coupling is left out, which can move the gradients at and beside Hf. In our tests it moved some heavy elements' by next to nothing, and Bi's in Bi₂Se₃ by over half.", "The gradient at Pd is what is left of large parts that cancel. In our repeats of gradients over 0.3 × 10²¹ V/m² that passed our other checks, our DFT code's and VASP's sizes differed by over a quarter at 3 of 36 sites of Pd and 12 of 55 of Pt.", "The gradients are those of the magnetic state, whose order, uneven filling of the orbitals or slight distortion can give a site a gradient or an asymmetry that the structure's symmetry forbids. Where it makes a site's atoms differ, the largest is given. An NQR line leaves out the hyperfine field of that order, which would split it."], "caution": "Some of these results are doubtful; see the notes after them.", "structure": {"cell": {"a": 3.299, "c": 13.059}, "sites": [["Hf", "2g", 0, 0, 0.1261], ["Hf", "2g", 0, 0, 0.3758], ["Pd", "1c", 0.5, 0.5, 0], ["Zn", "1d", 0.5, 0.5, 0.5], ["Zn", "2h", 0.5, 0.5, 0.252]], "relaxed_in": "r²SCAN", "starting_structure": "a calculated one from the Alexandria database"}, "values": {"sites": {"Hf1": {"Vzz_1e21_V_per_m2": -0.85, "asymmetry": 0.0, "isotope": "177Hf", "quadrupole_coupling_size_MHz": 69.2, "highest_NQR_line_MHz": 14.8}, "Hf2": {"Vzz_1e21_V_per_m2": -2.15, "asymmetry": 0.0, "isotope": "177Hf", "quadrupole_coupling_size_MHz": 175, "highest_NQR_line_MHz": 37.5}, "Pd": {"Vzz_1e21_V_per_m2": -6.19, "asymmetry": 0.0, "isotope": "105Pd", "quadrupole_coupling_size_MHz": 98.8, "highest_NQR_line_MHz": 29.7}, "Zn1": {"Vzz_1e21_V_per_m2": 0.22, "asymmetry": 0.0, "Vzz_axis": "along c", "isotope": "67Zn", "quadrupole_coupling_size_MHz": 0.655, "highest_NQR_line_MHz": 0.196}, "Zn2": {"Vzz_1e21_V_per_m2": 0.49, "asymmetry": 0.0, "Vzz_axis": "along c", "isotope": "67Zn", "quadrupole_coupling_size_MHz": 1.46, "highest_NQR_line_MHz": 0.437}}}, "ground_state": {"method": "r²SCAN", "program": "our DFT code", "energy_above_hull_meV_per_atom": 50, "magnetic_order": "ferromagnetic", "kind_of_order_is_decided_in_this_method": false}, "notes_on_the_results": {"notes": ["At Hf1, Hf2 and Pd, a coarser mesh of k-points may change the gradient by up to a quarter, or by 0.04 × 10²¹ V/m² where it is small.", "The remaining notes are on the crystal's structure and ground state.", "The magnetic order is undecided, since the lowest states are too close to rank with confidence. DFT often gives a metal weak moments that the real one lacks, so this one's may not be real."]}, "run_times": {"this_property": ["Our DFT code, r²SCAN single point with electric field gradients, 2 runs (8 atoms, spin-polarised): 56 s (1,350 k-points) and 1.7 min (2,704 k-points) on 16 vCPUs (AMD EPYC)."]}}